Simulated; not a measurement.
{"formula": "TiPd3", "space_group": "P6_3/mmc", "property": "relaxed structure and ground state", "method": {"name": "OFR2", "program": "VASP 6.6.1", "in_general": "The crystal is relaxed with density functional theory in VASP, a plane-wave PAW code, using OFR2, a meta-GGA functional that takes the density's Laplacian in place of the orbitals' kinetic energy, with spin. DFT starts from a learned potential's guess (PET-MAD or PET-OMat) where that lies near the starting structure, and from the starting structure too where the guess goes far. A few collinear magnetic orders are tried wherever a moment survives, and the relaxation keeps the starting symmetry unless such an order lowers it. All this is at 0 K, for perfectly ordered crystals, without zero-point energy, spin–orbit coupling, a Hubbard U or long-range dispersion forces. VASP gives the energies, forces and stresses, and our own optimiser moves the atoms and the cell, with the stress corrected for the finite cutoff. In our tests 14 of 17 magnets with up to four atoms gave a result, for 4 to 38 core-hours each, and most larger ones hadn't after three hours on 16 CPUs. Its stress missed its energy's slope by enough to move the volumes of elemental H, Mn and Fe by 4 to 5%, and its forces on Zr were noisy by up to 0.08 eV/Å. Two elements that it doesn't take here converged in it to energies that seem too low by over 0.1 eV per atom, and a compound could do the same.", "caveats": ["In our tests this functional took one or more elements, which it isn't run on, to energies that seem too low by over 0.1 eV per atom. A compound could do the same."]}, "values": {"volume_Å3_per_atom": 14.53, "density_g_per_cm3": 10.49, "formation_energy_eV_per_atom": -0.674, "band_gap_eV": 0.0, "magnetic_order": "none"}, "structure": {"cell": {"a": 5.478, "c": 8.944}, "sites": [["Ti", "2a", 0, 0, 0], ["Ti", "2c", "1/3", "2/3", 0.25], ["Pd", "6g", 0.5, 0, 0], ["Pd", "6h", 0.8334, 0.6668, 0.25]], "relaxed_in": "OFR2", "starting_structure": "a calculated one from the Materials Project", "before_relaxation": {"space_group": "P6_3/mmc", "cell": {"a": 5.514, "c": 8.99}, "sites": [["Ti", "2a", 0, 0, 0], ["Ti", "2c", "1/3", "2/3", 0.25], ["Pd", "6g", 0.5, 0, 0], ["Pd", "6h", 0.8335, 0.667, 0.25]]}}, "notes_on_the_results": {"notes": ["Relaxed TiPd₃: space group P6_3/mmc, 16 atoms in the primitive cell, 14.53 Å³ per atom, 10.49 g/cm³", "Neighbours: Ti1 has 12 Pd at 2.74 Å [cuboctahedron]. Ti2 has 12 Pd at 2.74 Å [anticuboctahedron]. Pd1 has 4 Ti at 2.74 Å and 8 Pd at 2.74 Å [cuboctahedron]. Pd2 has 8 Pd at 2.74 Å and 4 Ti at 2.74 Å [anticuboctahedron]. The shortest Ti–Ti distance is 3.87 Å.", "Formation energy: −0.674 eV per atom, from hcp Ti (space group P6_3/mmc) and fcc Pd (space group Fm-3m, ferromagnetic in OFR2, unlike the real metal).", "Magnetism: no moments. No lower state came from starting with parallel spins.", "Band gap (OFR2): none, as the valence and conduction bands overlap, by at least 0.59 eV. The density of states at the Fermi level, averaged over about 0.1 eV, is 0.29 per eV per atom."]}, "run_times": {"this_calculation": ["VASP, OFR2 single point, 2 runs (16 atoms, light settings): 9.5 min (32 k-points, spin-polarised) and 11 min (144 k-points) on 4 vCPUs (AMD EPYC).", "VASP, OFR2 single point, 2 runs (16 atoms): 8.0 min (144 k-points, spin-polarised, light settings) and 8.3 min (320 k-points) on 16 vCPUs (AMD EPYC).", "The learned potential PET-OMat, finite-difference Hessian to precondition DFT's relaxation, 2 runs (16 atoms): 9 to 10 s each on 4 vCPUs (AMD EPYC).", "VASP, OFR2 relaxation, 2 runs (16 atoms, 3 steps): 11 min (144 k-points) and 18 min (320 k-points) on 16 vCPUs (AMD EPYC).", "VASP, OFR2 single point with band energies (16 atoms, 245 k-points, bands at 235 k-points): 32 min on 16 vCPUs (AMD EPYC).", "Together these used 22 vCPU-hours."]}}